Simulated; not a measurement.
{"material": "amorphous SiO₂/largely crystalline HfO₂ with an oxide layer of 75% Rb and 25% Ti", "family": "dipole layers between amorphous silica and largely crystalline hafnia", "design": {"dopant": "Ti", "codopant": "Rb", "share": 75}, "added_cations_1e14_per_cm2": {"Rb": 5.44, "Ti": 1.81}, "method": "Learned potentials made this structure. NEP89 quenched the two films, and PET-MAD relaxed them, and then, with every mass set to 25 u, melted the middle of the stack at 5000 K, held it at 3200 K for 4.5 ps, cooled it to 1400 K in 9 ps and then to 100 K, and relaxed it. r²SCAN at 500 eV (PAW, Γ point, dipole correction) then relaxed it for up to 12 steps, towards 0.12 eV/Å. Atoms tagged 0 stayed where the potentials put them, and those tagged 2 moved as one body. The undoped stacks' and crystalline oxides' values were calculated beforehand in the DFT code, with the same PAW files. A threshold shift is the vacuum step of a blank, which is the same stack with a layer of HfO₂, less this stack's.", "check_against_measurements": "This method missed its check: for six elements, differences between mean shifts were 0.32 V off, where 0.25 was allowed and predicting no change gives 0.44. That supports a large change's direction, and not its size. The other quantities are unchecked. No measured shift was compared for Rb. Measured with Ti alone, in other stacks: about +0.25 V for 1 nm of its oxide (Maeng et al., Applied Physics Letters 96, 082905, 2010).", "limits": "There is no silicon channel, gate metal or fixed charge, and the layer was put at the interface by hand. The potentials have no explicit long-range electrostatics. PET-MAD's energies favour large dipoles more than r²SCAN's do, so it probably exaggerates differences between layers. The slab's free faces can set its gap. The melt's height is fixed by an assumed volume for each oxide, which the added thickness mostly repeats.", "note": "This is one small glass. Its step scatters from glass to glass by 0.6 to 1.2 V, depending on the layer, so only the mean of many is a prediction. A state's shares are as the DFT code divides it among the atoms, and another division would give other shares.", "zero_of_the_shifts": "The blank only adds HfO₂ to HfO₂, which should shift nothing, yet its vacuum step lies 0.26 ± 0.05 V from that of the stack with no layer, for an unknown cause. So the zero of these shifts is unsure by about that much, and those from the blank were mostly more negative than the measured ones.", "threshold_shift_of_all_cells_V": {"mean": -1.564, "standard_error": 0.106, "cells": 126, "mean_from_the_stack_with_no_layer": -1.302}, "r2SCAN": {"vacuum_step_hafnia_less_silica_eV": -1.836, "slab_gap_eV": 3.063, "highest_filled_state_shares": {"Si": 0.05, "O": 0.94, "Hf": 0.0, "Rb": 0.01, "Ti": 0.0}, "lowest_empty_state_shares": {"Si": 0.01, "O": 0.2, "Hf": 0.03, "Rb": 0.0, "Ti": 0.75}, "threshold_shift_V": -0.565, "largest_force_left_eV_per_angstrom": 0.116, "dopants": {"Rb": {"effective_coordination_number": 5.47, "oxygen_bond_angstrom": 2.961, "share_of_its_oxygens_on_Si": 0.61, "share_of_its_oxygens_on_Hf": 0.5}, "Ti": {"effective_coordination_number": 4.33, "oxygen_bond_angstrom": 1.883, "share_of_its_oxygens_on_Si": 0.56, "share_of_its_oxygens_on_Hf": 0.56}}, "Si_O_Si_bridges": 42, "oxygens_on_one_Si": 12, "O_O_bonds": 0}, "structure_from_the_learned_potentials": {"cell_angstrom": [10.5, 10.5, 29.0], "elements": "Si O O O O O Si Si Si O O Si O O O O Si O Si O O Si Si O O O Si O O Si O O Si Si O Si O Si O O Si Si Si O O O O O Si O O O O O O O O O Si O O O Si O Si O Si O O O Si O Hf Hf Hf O O O O O O O O O O O O Hf Hf Hf O O Hf Hf Hf O Hf Hf O Hf Hf O O O O O Hf O O O Hf Hf O Hf O O O Hf O Hf O O O O O O O O Hf O O O O O O Hf Hf Hf O Hf O O O O O O Rb Rb O O Ti Rb Ti O O O Rb Rb Rb", "tags": "111000101110100101011000000101000111100011001001010100101011011010010101222211222112211111121122212121211122111121112212211112222212212122211122111111111111111", "positions_angstrom": [[9.832, 4.398, 12.171], [9.76, 6.046, 12.146], [5.004, 0.581, 10.034], [1.648, 9.165, 5.479], [3.771, 7.743, 5.101], [7.476, 1.032, 5.742], [3.77, 3.694, 14.338], [8.667, 5.42, 8.155], [9.675, 9.654, 17.512], [1.253, 6.378, 10.539], [3.357, 4.691, 11.159], [5.131, 8.196, 5.888], [0.067, 0.328, 10.076], [7.151, 5.95, 8.035], [3.136, 3.356, 7.044], [2.984, 7.459, 12.566], [9.757, 3.975, 6.133], [8.517, 4.622, 9.618], [4.71, 3.02, 7.016], [4.086, 2.209, 14.979], [1.932, 4.373, 9.12], [0.182, 9.459, 6.095], [2.316, 7.725, 5.798], [6.136, 0.165, 7.764], [9.752, 8.157, 5.758], [8.655, 4.036, 7.322], [6.038, 0.501, 6.205], [0.272, 8.6, 11.496], [9.465, 2.635, 5.328], [1.831, 4.878, 10.635], [4.958, 1.707, 6.078], [1.26, 6.576, 5.378], [10.224, 6.617, 5.943], [4.012, 10.436, 11.149], [4.872, 4.161, 13.195], [7.566, 3.578, 10.424], [5.237, 6.432, 11.663], [5.891, 5.716, 7.046], [1.317, 1.88, 8.346], [0.708, 3.971, 6.85], [5.919, 1.403, 9.012], [4.886, 4.833, 11.704], [0.189, 0.71, 8.505], [9.818, 6.382, 7.514], [4.811, 9.068, 11.563], [0.458, 9.828, 7.671], [9.933, 0.17, 5.379], [7.246, 2.081, 9.728], [9.016, 1.282, 6.096], [1.376, 1.808, 15.404], [6.062, 6.858, 5.872], [2.523, 10.016, 10.588], [9.345, 1.273, 7.716], [4.539, 5.926, 7.938], [3.723, 7.534, 9.801], [2.402, 7.455, 7.408], [9.204, 7.189, 9.81], [9.585, 5.311, 5.205], [0.999, 10.059, 11.213], [0.694, 3.973, 11.375], [4.741, 8.423, 7.459], [2.296, 3.363, 13.692], [10.315, 7.084, 10.903], [5.104, 2.772, 8.561], [4.051, 7.587, 11.439], [5.697, 9.625, 5.382], [1.774, 3.389, 7.915], [9.959, 3.904, 13.708], [5.662, 4.224, 6.447], [6.089, 4.127, 10.862], [3.788, 7.325, 8.214], [3.799, 1.001, 12.327], [4.415, 4.524, 23.459], [7.915, 9.776, 23.477], [6.165, 1.859, 22.362], [7.915, 0.744, 22.085], [3.003, 4.655, 19.559], [7.87, 2.855, 18.698], [6.167, 8.482, 23.846], [4.416, 3.271, 21.874], [7.919, 8.526, 21.892], [4.488, 8.36, 19.005], [1.257, 5.038, 15.691], [6.163, 5.671, 23.892], [6.162, 0.425, 23.898], [2.651, 9.738, 20.013], [6.24, 6.914, 20.336], [2.391, 8.286, 18.502], [4.716, 10.084, 19.886], [2.646, 4.898, 17.176], [6.835, 9.717, 19.689], [4.415, 0.743, 22.077], [7.81, 0.969, 19.609], [0.885, 5.518, 19.73], [4.415, 9.778, 23.474], [0.915, 0.745, 22.078], [0.915, 4.525, 23.464], [7.981, 7.756, 19.586], [4.418, 8.523, 21.89], [4.161, 2.868, 19.426], [7.914, 4.523, 23.462], [1.152, 1.439, 18.077], [2.665, 0.428, 23.895], [2.58, 6.973, 20.284], [5.59, 4.42, 19.423], [5.978, 1.697, 20.259], [2.667, 7.114, 22.371], [9.662, 3.232, 23.838], [0.997, 4.121, 18.193], [2.674, 9.61, 17.12], [4.426, 6.242, 19.6], [1.123, 0.481, 19.821], [9.668, 8.484, 23.848], [7.663, 4.517, 19.833], [8.545, 8.534, 17.895], [8.912, 0.604, 17.905], [7.916, 5.999, 22.079], [9.664, 1.862, 22.366], [1.169, 6.648, 18.114], [9.667, 7.115, 22.372], [2.667, 5.672, 23.892], [0.37, 9.415, 18.693], [9.7, 3.212, 16.31], [9.687, 4.289, 19.78], [9.717, 6.995, 20.282], [2.666, 3.232, 23.83], [0.911, 3.272, 21.88], [9.666, 0.427, 23.899], [2.665, 1.861, 22.36], [7.915, 3.272, 21.877], [2.63, 1.859, 20.314], [9.665, 5.672, 23.892], [0.917, 5.996, 22.078], [9.726, 1.417, 20.233], [0.916, 8.522, 21.89], [10.033, 2.783, 18.184], [0.915, 9.779, 23.473], [6.166, 7.114, 22.37], [6.164, 3.23, 23.831], [2.872, 1.059, 16.655], [4.343, 0.886, 18.413], [7.813, 5.981, 18.579], [4.417, 5.997, 22.074], [2.665, 8.484, 23.844], [8.523, 3.462, 11.751], [3.503, 3.055, 17.52], [6.412, 3.551, 16.301], [4.429, 7.788, 14.982], [3.875, 4.833, 15.485], [3.036, 10.46, 14.814], [0.634, 3.517, 15.028], [1.091, 8.147, 14.214], [2.565, 1.217, 13.697], [1.104, 0.369, 12.634], [10.088, 9.496, 16.012], [3.747, 6.496, 17.708], [9.268, 0.865, 14.224], [6.959, 8.485, 9.64], [9.395, 6.4, 16.312]]}, "structure_after_r2SCAN": {"cell_angstrom": [10.5, 10.5, 29.0], "elements": "Si O O O O O Si Si Si O O Si O O O O Si O Si O O Si Si O O O Si O O Si O O Si Si O Si O Si O O Si Si Si O O O O O Si O O O O O O O O O Si O O O Si O Si O Si O O O Si O Hf Hf Hf O O O O O O O O O O O O Hf Hf Hf O O Hf Hf Hf O Hf Hf O Hf Hf O O O O O Hf O O O Hf Hf O Hf O O O Hf O Hf O O O O O O O O Hf O O O O O O Hf Hf Hf O Hf O O O O O O Rb Rb O O Ti Rb Ti O O O Rb Rb Rb", "tags": "111000101110100101011000000101000111100011001001010100101011011010010101222211222112211111121122212121211122111121112212211112222212212122211122111111111111111", "positions_angstrom": [[9.826, 4.397, 12.154], [9.748, 6.042, 12.131], [5.003, 0.569, 10.017], [1.648, 9.165, 5.479], [3.771, 7.743, 5.101], [7.476, 1.032, 5.742], [3.785, 3.676, 14.309], [8.667, 5.42, 8.155], [9.663, 9.607, 17.448], [1.256, 6.369, 10.54], [3.361, 4.693, 11.164], [5.131, 8.196, 5.888], [0.06, 0.323, 10.074], [7.151, 5.95, 8.035], [3.136, 3.356, 7.044], [2.99, 7.446, 12.559], [9.757, 3.975, 6.133], [8.522, 4.616, 9.615], [4.71, 3.02, 7.016], [4.105, 2.189, 14.94], [1.941, 4.363, 9.127], [0.182, 9.459, 6.095], [2.316, 7.725, 5.798], [6.136, 0.165, 7.764], [9.752, 8.157, 5.758], [8.655, 4.036, 7.322], [6.038, 0.501, 6.205], [0.282, 8.592, 11.483], [9.465, 2.635, 5.328], [1.836, 4.871, 10.637], [4.958, 1.707, 6.078], [1.26, 6.576, 5.378], [10.224, 6.617, 5.943], [4.005, 10.436, 11.128], [4.891, 4.158, 13.182], [7.564, 3.578, 10.414], [5.245, 6.438, 11.656], [5.891, 5.716, 7.046], [1.317, 1.88, 8.346], [0.708, 3.971, 6.85], [5.918, 1.402, 9.004], [4.893, 4.838, 11.695], [0.189, 0.71, 8.505], [9.818, 6.382, 7.514], [4.802, 9.073, 11.568], [0.458, 9.828, 7.671], [9.933, 0.17, 5.379], [7.24, 2.073, 9.737], [9.016, 1.282, 6.096], [1.386, 1.762, 15.354], [6.062, 6.858, 5.872], [2.521, 10.013, 10.562], [9.345, 1.273, 7.716], [4.539, 5.926, 7.938], [3.728, 7.54, 9.8], [2.402, 7.455, 7.408], [9.209, 7.18, 9.802], [9.585, 5.311, 5.205], [1.001, 10.047, 11.193], [0.692, 3.968, 11.374], [4.741, 8.423, 7.459], [2.307, 3.351, 13.672], [10.319, 7.077, 10.894], [5.104, 2.772, 8.561], [4.055, 7.586, 11.433], [5.697, 9.625, 5.382], [1.774, 3.389, 7.915], [9.939, 3.914, 13.697], [5.662, 4.224, 6.447], [6.093, 4.133, 10.852], [3.788, 7.325, 8.214], [3.808, 1.017, 12.294], [4.42, 4.464, 23.398], [7.92, 9.717, 23.416], [6.17, 1.8, 22.301], [7.92, 0.685, 22.023], [3.014, 4.607, 19.49], [7.876, 2.81, 18.654], [6.171, 8.422, 23.785], [4.421, 3.211, 21.813], [7.923, 8.466, 21.83], [4.498, 8.306, 18.96], [1.24, 4.982, 15.668], [6.168, 5.612, 23.83], [6.166, 0.366, 23.837], [2.655, 9.684, 19.952], [6.253, 6.844, 20.279], [2.397, 8.227, 18.445], [4.713, 10.03, 19.828], [2.638, 4.85, 17.142], [6.841, 9.663, 19.627], [4.42, 0.684, 22.016], [7.806, 0.923, 19.545], [0.869, 5.48, 19.676], [4.419, 9.718, 23.413], [0.919, 0.685, 22.016], [0.92, 4.466, 23.403], [7.975, 7.708, 19.501], [4.422, 8.464, 21.829], [4.167, 2.814, 19.357], [7.918, 4.464, 23.401], [1.149, 1.388, 18.031], [2.67, 0.368, 23.834], [2.58, 6.917, 20.229], [5.59, 4.366, 19.352], [5.97, 1.638, 20.199], [2.671, 7.054, 22.31], [9.666, 3.172, 23.776], [0.983, 4.075, 18.165], [2.678, 9.547, 17.064], [4.436, 6.189, 19.535], [1.129, 0.426, 19.763], [9.673, 8.424, 23.786], [7.663, 4.485, 19.781], [8.544, 8.47, 17.808], [8.896, 0.545, 17.856], [7.92, 5.94, 22.018], [9.669, 1.803, 22.305], [1.158, 6.598, 18.059], [9.671, 7.055, 22.311], [2.672, 5.613, 23.831], [0.355, 9.376, 18.633], [9.715, 3.128, 16.272], [9.675, 4.248, 19.761], [9.708, 6.957, 20.221], [2.671, 3.173, 23.768], [0.915, 3.212, 21.819], [9.671, 0.368, 23.838], [2.67, 1.801, 22.299], [7.919, 3.212, 21.816], [2.655, 1.794, 20.253], [9.67, 5.613, 23.831], [0.921, 5.937, 22.017], [9.733, 1.361, 20.174], [0.92, 8.463, 21.829], [10.034, 2.733, 18.151], [0.92, 9.719, 23.412], [6.17, 7.055, 22.309], [6.168, 3.17, 23.77], [2.864, 1.004, 16.602], [4.355, 0.826, 18.34], [7.823, 5.93, 18.505], [4.421, 5.937, 22.012], [2.67, 8.425, 23.783], [8.522, 3.46, 11.742], [3.472, 2.994, 17.468], [6.459, 3.408, 16.213], [4.456, 7.799, 14.961], [3.873, 4.797, 15.47], [3.069, 10.436, 14.761], [0.635, 3.47, 14.985], [1.119, 8.153, 14.198], [2.567, 1.201, 13.662], [1.114, 0.357, 12.61], [10.086, 9.478, 15.948], [3.733, 6.459, 17.653], [9.222, 0.822, 14.141], [6.974, 8.472, 9.613], [9.375, 6.348, 16.21]]}, "run_times": ["melt and quench of 2 cells with the learned potential PET-MAD, 64 runs (159 atoms): 2,963 to 5,869 s each on 4 vCPUs (AMD EPYC, Intel Xeon).", "r²SCAN relaxation, 126 runs (159 atoms): 98 to 1,283 s each on 16 vCPUs (AMD EPYC, Intel Xeon).", "HSE06 single point, 4 runs (159 atoms): 597 to 708 s each on 16 vCPUs (AMD EPYC)."]}